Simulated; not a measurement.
{"property": "core-level binding energies and their shifts (XPS)", "surface": "bare Rh(111)", "species": "EtSH (ethanethiol), after a reaction on the surface. It is split into C2H5S (bonded to the surface's Rh) and H (bonded to the surface's Rh). Within the adsorbate 1 S–H bond opened.", "structure_from": "r²SCAN+rVV10 in our DFT code relaxed it, after a search with a learned potential. That search was for the whole adsorbate and met this product on the way, so other products may lie lower, and the barrier to it wasn't calculated. In that functional it lies at -2.95 eV from the clean slab and the free adsorbate.", "series": ["Core levels of the products of the adsorption of H2S and the thiols, RSH, on bare Rh(111), changing the group R", "Core levels of the products of the adsorption of ethyl compounds, EtX, on bare Rh(111), changing the head group X", "Core levels of the products of the adsorption of EtSH on the close-packed faces of bare metals, changing the metal"], "slab": "The slab was cut from the bulk crystal, with 4 atomic layers. The lowest 2 are held at the bulk's places. Here its cell has 64 Rh, 2 C, S and 6 H in all, on 0.99 nm², which makes 1.01 of the added species per nm².", "definition": "A binding energy is the energy that takes one electron out of that atom's core shell, with the other electrons relaxed and the nuclei held, as in the main line of an X-ray photoelectron spectrum (XPS). It counts from the Fermi level. For a shift from a gas, the clean face's work function is added. A shift is this line less the other, so that a positive one is a higher binding energy. Its initial-state part is the change in the depth of the shell's Kohn–Sham level without a hole, and its final-state part is the rest, which is negative where the hole is better screened. Satellites, multiplets and vibrations are left out.", "method": "Plane-wave PAW DFT in VASP 6.6.1, in r²SCAN, RPBE and PBEsol, all on that one structure, with a cutoff of 450 eV, real-space projectors, Gaussian smearing of 0.15 eV, a Γ-centred 3×3 mesh, and the Coulomb kernel cut off across the vacuum. The PAW files are Rh, C, S_GW and H. Each energy is the difference of two self-consistent total energies, with and without the hole (ΔSCF). The hole is spherical and has no spin, and the rest of the core is frozen. The runs have no spin. The electron goes to the Fermi level. Our own classical correction, for a charge and its mirror image with the calculated dipole, takes out the repulsion of the hole's periodic images. Charges are Bader's, from critic2, and count the hole's own. They're only a rough guide to a shift, since a hole makes its atom's basin swell, and the border between two atoms of one element moves easily. So a species' gain of Bader electrons overstates what the hole draws from the slab, most of all where its atom is bonded to the surface. A bond here is a distance within about 0.4 Å of the sum of two covalent radii.", "scale": "The calculation gives only differences, so each functional is made to match one measured line of each element, which no shift depends on: S 2p3/2 at 170.2 eV in H2S gas (as given by Jolly, 1980); C 1s at 290.84 eV in CH4 gas (as given by Wang and Chong, 2025); Rh 3d5/2 at 307.2 eV from the Fermi level in rhodium (as given by the X-Ray Data Booklet).", "known_errors": "Our lab check was on faces of metals, clean and with atoms or small molecules. r²SCAN missed 19 measured shifts of the substrate's own top atoms by 0.07 eV on average, or 20% of their mean size (RPBE by 0.06 eV and PBEsol by 0.06 eV), and by 0.1 at most, and had the right sign in 15 of the 15 of 0.2 eV or more. It missed 34 binding energies by 0.20 eV on average, or 0.05% (RPBE by 0.26 eV and PBEsol by 0.27 eV), and by 0.7 at most. In a change of those from one species or surface to another it missed by 0.29 eV, or 23% of the changes' mean size. That met our own marks. It had no case like this one, with such a species on this sort of substrate, so these values' errors may be larger. On the molecules by which we chose the PAW files, r²SCAN's shifts differed on average from those of all-electron PySCF, whose whole core relaxes, by 0.29 eV for S (6%; 6 molecules; 0.05 eV in the final-state part alone) and 0.05 eV for C (1%; 10 molecules; 0.03 eV in the final-state part alone). No all-electron calculation has tested the frozen core of Rh. In tests on Al, Cu or Ru, a line moved by 0.02 eV on average and 0.07 at most with the holes twice as far apart, at the same coverage (6 holes, in PBEsol); by 0.01 eV on average and 0.02 at most with a finer k-mesh (6 holes, in PBEsol); by 0.04 eV on average and 0.14 at most with a cutoff of 600 eV and exact projectors (6 holes, in r²SCAN). At the top of a tall species the holes' distance moved one by 0.11 eV. No thicker slab of a metal was tested. No shift of a surface species from a free molecule was checked against measurements, and such a one also has the error of the face's vacuum level. The lines are for this coverage, and include the field of the species in the other cells. In three PBEsol tests outside metals, a quarter of the coverage moved a line by 0.14 to 0.37 eV, or 14 to 27% of the species' change to the vacuum level. A line also depends on its structure: bonds 0.02 Å shorter moved one molecule's Hf 4f by 0.22 eV.", "substrate": {"about": "Its own lines are of a hole in a supercell of 64 atoms of the bulk crystal, at the slab's calculated lattice. The scales' crystals have lattices of their own, so even a pure metal's line can differ a little from the one that sets its scale.", "binding_energy_eV": {"Rh 3d5/2": {"r²SCAN": 307.22, "RPBE": 307.22, "PBEsol": 307.22}}, "clean_face's_work_function_eV": {"r²SCAN": 5.14, "RPBE": 4.97, "PBEsol": 5.29}, "work_function_with_the_species_in_r²SCAN_eV": 4.19}, "lines": [{"line": "S 2p3/2", "atom": "S1", "which_is": "S in C2H5S, bonded to C, and to 3 Rh of the surface", "atoms_like_it_with_itself": 1, "bond_lengths_ang": {"C": [1.84], "surface Rh": [2.21, 2.22, 2.23]}, "height_over_the_clean_face's_outermost_heavy_atom_ang": 1.6, "binding_energy_eV": {"r²SCAN": 162.87, "RPBE": 162.92, "PBEsol": 162.99}, "shifts": [{"from": "free EtSH's S bonded to H and C", "eV": {"r²SCAN": -1.17, "RPBE": -1.27, "PBEsol": -0.94}, "initial-state_part_in_r²SCAN_eV": 2.79, "final-state_part_in_r²SCAN_eV": -3.96}], "in_r²SCAN": {"bader_charge_without_and_with_the_hole_e": [-0.16, -0.28], "species'_gain_of_bader_electrons_with_the_hole": 0.98, "correction_for_the_hole's_images_already_included_eV": 0.0}}, {"line": "C 1s", "atom": "C2", "which_is": "C in C2H5S, bonded to 2 H, C and S", "atoms_like_it_with_itself": 1, "bond_lengths_ang": {"H": [1.09, 1.09], "C": [1.51], "S": [1.84]}, "height_over_the_clean_face's_outermost_heavy_atom_ang": 3.4, "binding_energy_eV": {"r²SCAN": 284.91, "RPBE": 284.9, "PBEsol": 284.92}, "shifts": [{"from": "free EtSH's C bonded to 2 H, C and S", "eV": {"r²SCAN": -1.5, "RPBE": -1.6, "PBEsol": -1.38}, "initial-state_part_in_r²SCAN_eV": 1.37, "final-state_part_in_r²SCAN_eV": -2.87}], "in_r²SCAN": {"bader_charge_without_and_with_the_hole_e": [-0.1, -1.06], "species'_gain_of_bader_electrons_with_the_hole": 0.7, "correction_for_the_hole's_images_already_included_eV": -0.07}}, {"line": "C 1s", "atom": "C3", "which_is": "C in C2H5S, bonded to 3 H and C", "atoms_like_it_with_itself": 1, "bond_lengths_ang": {"H": [1.09, 1.09, 1.09], "C": [1.51]}, "height_over_the_clean_face's_outermost_heavy_atom_ang": 3.6, "binding_energy_eV": {"r²SCAN": 284.9, "RPBE": 284.92, "PBEsol": 284.8}, "shifts": [{"from": "free EtSH's C bonded to 3 H and C", "eV": {"r²SCAN": -0.87, "RPBE": -0.97, "PBEsol": -0.83}, "initial-state_part_in_r²SCAN_eV": 1.13, "final-state_part_in_r²SCAN_eV": -2.0}], "in_r²SCAN": {"bader_charge_without_and_with_the_hole_e": [0.01, -1.12], "species'_gain_of_bader_electrons_with_the_hole": 0.51, "correction_for_the_hole's_images_already_included_eV": -0.15}}, {"line": "Rh 3d5/2", "atom": "Rh4", "which_is": "surface Rh bonded to H and 9 Rh, and to S of the species", "atoms_like_it_with_itself": 1, "bond_lengths_ang": {"H": [1.81], "Rh": "2.70 to 2.77", "species S": [2.22]}, "height_over_the_clean_face's_outermost_heavy_atom_ang": 0.1, "binding_energy_eV": {"r²SCAN": 307.14, "RPBE": 307.12, "PBEsol": 307.09}, "shifts": [{"from": "the substrate's own line", "eV": {"r²SCAN": -0.08, "RPBE": -0.1, "PBEsol": -0.13}, "initial-state_part_in_r²SCAN_eV": -0.28, "final-state_part_in_r²SCAN_eV": 0.2}], "in_r²SCAN": {"bader_charge_without_and_with_the_hole_e": [0.06, -0.06], "correction_for_the_hole's_images_already_included_eV": 0.0}}, {"line": "Rh 3d5/2", "atom": "Rh5", "which_is": "surface Rh bonded to H and 9 Rh", "atoms_like_it_with_itself": 2, "bond_lengths_ang": {"H": [1.85], "Rh": "2.62 to 2.74"}, "height_over_the_clean_face's_outermost_heavy_atom_ang": 0.0, "binding_energy_eV": {"r²SCAN": 306.81, "RPBE": 306.81, "PBEsol": 306.8}, "shifts": [{"from": "the substrate's own line", "eV": {"r²SCAN": -0.41, "RPBE": -0.41, "PBEsol": -0.42}, "initial-state_part_in_r²SCAN_eV": -0.47, "final-state_part_in_r²SCAN_eV": 0.06}], "in_r²SCAN": {"bader_charge_without_and_with_the_hole_e": [-0.01, -0.13], "correction_for_the_hole's_images_already_included_eV": 0.0}}, {"line": "Rh 3d5/2", "atom": "Rh6", "which_is": "surface Rh bonded to 9 Rh, and to S of the species", "atoms_like_it_with_itself": 2, "bond_lengths_ang": {"Rh": "2.63 to 2.81", "species S": [2.23]}, "height_over_the_clean_face's_outermost_heavy_atom_ang": 0.1, "binding_energy_eV": {"r²SCAN": 307.05, "RPBE": 307.03, "PBEsol": 307.02}, "shifts": [{"from": "the substrate's own line", "eV": {"r²SCAN": -0.17, "RPBE": -0.19, "PBEsol": -0.2}, "initial-state_part_in_r²SCAN_eV": -0.32, "final-state_part_in_r²SCAN_eV": 0.15}], "in_r²SCAN": {"bader_charge_without_and_with_the_hole_e": [0.01, -0.1], "correction_for_the_hole's_images_already_included_eV": 0.0}}], "agreement_of_the_functionals": {"shifts_whose_sign_they_agree_on": 5, "shifts_whose_sign_they_disagree_on": 0, "other_shifts_within_0.1_eV_of_zero_in_one_or_more": 1, "their_mean_span": "0.13 eV, or 18% of the shifts' mean size"}, "clean_face's_top_atoms'_binding_energies_in_r²SCAN_eV": ["Rh bonded to 9 Rh, 0.0 Å deep: 306.79", "Rh bonded to 12 Rh, 2.2 Å deep: 307.41"], "structure": {"about": "In Å, with z along the outward normal. The atoms with lines are numbered, and the rest of the species and the slab's nearest atoms follow.", "cell_ang": [[10.714, 0.0, 0.0], [-5.357, 9.279, 0.0], [0.0, 0.0, 22.0]], "atoms": ["S1 0.00 0.00 0.00", "C2 -0.06 -0.38 1.79", "C3 -0.05 -1.88 2.00", "Rh4 -1.43 -0.79 -1.51", "Rh5 2.60 6.13 -1.60", "Rh6 -0.07 1.61 -1.54", "H -0.08 -2.10 3.07", "H -0.91 -2.35 1.53", "H 0.86 -2.33 1.58", "H -0.97 0.09 2.15", "H 0.81 0.12 2.22", "H -2.79 -1.58 -0.61", "Rh 1.34 -0.82 -1.55", "Rh 1.28 3.87 -1.63", "Rh -1.42 3.87 -1.62", "Rh 2.61 4.63 -3.78", "Rh 3.95 3.85 -1.64", "Rh -1.39 2.29 -3.76", "Rh 1.28 6.95 -3.77", "Rh 3.95 6.96 -3.76", "Rh 1.27 2.29 -3.76", "Rh -0.08 6.16 -1.63", "Rh 5.30 6.12 -1.63", "Rh -4.13 -0.77 -1.60", "Rh -2.73 -0.02 -3.76", "Rh -2.79 1.57 -1.63", "Rh 2.65 1.55 -1.63", "Rh -0.07 -0.02 -3.79"]}, "run_times": ["the ground state of a slab in VASP, in PBEsol and then RPBE and then r²SCAN (73 atoms): 1,579 s on 16 vCPUs (AMD EPYC).", "a core hole of a slab in VASP, in PBEsol and then RPBE and then r²SCAN, 6 runs (73 atoms): 1,758 to 2,531 s each on 16 vCPUs (AMD EPYC, Intel Xeon)."]}